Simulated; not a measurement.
{"formula": "K2SrNpO4", "space_group": "P2/m", "property": "Bader charges", "method": {"name": "r²SCAN+U (U = 1 eV on Np), with Bader's analysis of the density", "program": "our DFT code", "known_error": "In our tests on over 100 crystals, our DFT code's and VASP's mean charges of an element differed by 0.01 e in the median, and by about 0.3 e at most, in perchlorates, where our DFT code's match a calculation with all the electrons."}, "notes": ["A Bader charge is not an oxidation state: in a salt it's usually smaller, and in an alloy it also counts how the atoms share the space.", "Our own script averages the atoms' charges, and gives any maximum of the density on a bond between two like atoms of a non-metal or metalloid to those atoms.", "The values leave out spin–orbit coupling.", "The remaining notes are on the crystal's structure and ground state.", "The ground state's moments on neptunium are the spins alone, without the orbital moments that spin–orbit coupling brings. The real moments on neptunium, and their order, may be quite different, or they may vanish.", "With spin–orbit coupling a gap in r²SCAN+U is usually too narrow, so it needn't be nearer the real one than the gap without.", "r²SCAN+U can choose the wrong magnetic order, or give one to a crystal that really has none."], "caution": "The crystal's structure or ground state is in some doubt; see the notes after the results.", "values": {"mean_charges_e": {"K": 0.81, "Sr": 1.55, "Np": 2.39, "O": -1.39}, "mean_basin_volumes_Å3": {"K": 19.7, "Sr": 16.9, "Np": 17.3, "O": 16.8}}, "structure": {"cell": {"a": 6.287, "b": 3.613, "c": 6.544, "beta": 108.81}, "sites": [["K", "1a", 0, 0, 0], ["K", "1e", 0.5, 0.5, 0], ["Sr", "1f", 0, 0.5, 0.5], ["Np", "1g", 0.5, 0, 0.5], ["O", "2m", 0.2683, 0, 0.689], ["O", "2n", 0.2895, 0.5, 0.3063]], "relaxed_in": "r²SCAN+U (U = 1 eV on Np)", "starting_structure": "a calculated one from the Alexandria database"}, "ground_state": {"method": "r²SCAN+U", "program": "our DFT code", "energy_above_hull_meV_per_atom": 2, "magnetic_order": "ferromagnetic", "kind_of_order_is_decided_in_this_method": false}, "notes_on_the_results": {"notes": ["The remaining notes are on the crystal's structure and ground state.", "The magnetic order is undecided, since the lowest states are too close to rank with confidence.", "The gap depends on the order: in r²SCAN+U and on the same k-points, another state, with opposed spins and no net moment, has a gap that is 0.16 eV wider."]}, "run_times": {"this_property": ["Our DFT code, r²SCAN+U single point with Bader charges (8 atoms, 240 k-points, spin-polarised): 60 s on 4 vCPUs (Intel Xeon)."]}}